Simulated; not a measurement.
{"formula": "SrCo6As4", "space_group": "P-6m2", "property": "orbital make-up of the electronic states", "method": {"name": "r²SCAN, with Löwdin's projections of the states", "program": "our DFT code", "known_error": "In our tests on 61 crystals, our DFT code and VASP agreed within 0.05 eV on a centre and 1 point on a share nine times in ten, but another choice of orbitals often changes a share by 10 to 60% of itself, and typically moves a centre by 0.1 eV, or by 0.3 for an early metal's d and 0.7 for a metal's p."}, "notes": ["Our DFT code projects the states on free atoms' orbitals, made orthogonal by Löwdin's method, and our own script averages over energy, so counts and shares are approximate.", "A shell's centre is the mean energy of the middle 80% of its filled states, over all its element's atoms, and its marks are the means around their 10% and 90% points. Its count includes its share of the bonds, so a formally empty shell has one too.", "Energies are from the Fermi level, and states are counted down to −12 eV, or −17 for As 4s and As 4p. A shell may have gaps between its marks, so its centre is a mean and needn't be a level. Weight in a distant band can pull a mark far out, and the centre too.", "Densities of states are of both spins, and are converged to about 5%, except beside narrow peaks and in dips. Those at the Fermi level are averaged over about 0.1 eV, so beside a steep edge they take in its tail.", "The rest of the states lies in shells that aren't named, such as most elements' outer s, or in no orbital, as between the atoms. Most metals' empty p shells aren't projected on, so their neighbours' counts and shares take in part of that weight.", "The empty d shell of Sr is projected on for the shares, and not for the counts.", "The d shell of Sr is wide enough to take in part of the neighbours' states, so its weight at the Fermi level can be too high.", "The remaining notes are on the crystal's structure and ground state.", "r²SCAN puts the magnetic metals Cr, Fe and Co too low in energy beside many of their compounds, so one that has been made can seem unstable, most of all where that element is among its competing phases.", "r²SCAN can give a metal moments that are too large, or that the real one lacks, and can choose the wrong order."], "structure": {"cell": {"a": 6.846, "c": 3.767}, "sites": [["Sr", "1a", 0, 0, 0], ["Co", "3j", 0.5392, 0.4608, 0], ["Co", "3k", 0.2092, 0.7908, 0.5], ["As", "1c", "1/3", "2/3", 0], ["As", "3k", 0.8115, 0.1885, 0.5]], "relaxed_in": "r²SCAN", "starting_structure": "a calculated one from the Open Quantum Materials Database"}, "values": {"filled_shells": {"Co 3d": {"electrons_per_atom": 7.9, "centre_eV": -2.0, "lower_mark_eV": -4.2, "upper_mark_eV": -0.7}, "As 4s": {"electrons_per_atom": 1.6, "centre_eV": -12.11, "lower_mark_eV": -13.5, "upper_mark_eV": -7.9}, "As 4p": {"electrons_per_atom": 3.9, "centre_eV": -4.54, "lower_mark_eV": -6.8, "upper_mark_eV": -1.5}}, "states_at_the_fermi_level_per_eV_per_atom": 0.57, "mean_states_per_eV_per_atom_in_ranges_from_the_fermi_level": {"−1.5 to 0 eV": 1.19, "−0.3 to 0 eV": 0.57, "0 to 0.3 eV": 0.54, "0 to 1.5 eV": 0.58}, "shares_at_the_fermi_level_percent": {"Co 3d": 77, "As 4p": 15, "Sr 4d": 2, "As 4s": 2, "the rest": 4}, "states_at_the_fermi_level_per_eV_per_atom_of_its_element": {"Sr 4d": 0.15, "Co 3d": 0.8, "As 4s": 0.029, "As 4p": 0.23}}, "ground_state": {"method": "r²SCAN", "program": "our DFT code", "energy_above_hull_meV_per_atom": 131, "magnetic_order": "antiferromagnetic"}, "notes_on_the_results": {"notes": ["Within 1.5 eV of the Fermi level the density of states, per eV and atom and averaged over about 0.1 eV, is highest (1.74) at −0.85 eV. It stays above half of that from −2.33 to −0.58 eV, which reaches beyond those 1.5 eV. Within 1.5 eV of the Fermi level it is lowest (0.34) at +0.50 eV."]}, "run_times": {"this_property": ["Our DFT code, r²SCAN single point with density of states, 2 runs (22 atoms, 150 k-points, 1,020-point k-mesh for the density of states, spin-polarised): 3.4 to 3.9 min each on 16 vCPUs (AMD EPYC).", "Of these, the runs added for the analysis of the shells (methods run: r²SCAN) used 54 vCPU-minutes.", "Of these, the runs added for the analysis of the Fermi level (methods run: r²SCAN) used 63 vCPU-minutes.", "A calculation may also rest on runs that weren't added for it."]}}